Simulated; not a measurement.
{"material": "Fm-3m Cu(111) on P6₃/mmc Ti₂AlN(0001)", "family": "joints between two conductors", "design": {"substrate": "Ti2AlN", "film": "Cu", "fit": 1}, "method": "One abrupt interface between two stoichiometric slabs in vacuum, at 0 K, with the film strained to the substrate. Indices are on the axes of each space group's standard setting. Each crystal was relaxed beforehand in r²SCAN+rVV10 in VASP. The learned potential PET-MAD ranked its faces and endings, and with D3 chose the arrangement, and but for magnetic metals and some other magnets set the film's thinning and inner displacements and each slab's far face, which DFT holds as they are. r²SCAN+rVV10 in our DFT code (PAW, 480 eV, dipole correction) relaxed up to 6 Å on each side of the interface, and the same atoms of each slab alone, for up to three pairs of endings. The values are those of the pair with the highest work of separation less the cost of its two cuts, which is the potential's less what the bare slabs gain in DFT.", "check_against_measurements": {"summary": "The works were compared with published values for 30 pairs. The 6 pairs of solid elements, whose values rest on estimated surface energies, were 0.27 J/m² off (root mean square), but the 24 of a metal on a carbide, nitride or boride, mostly measured as liquid drops and then raised by 28% (the median by which the solid metals' calculated surface energies exceed their liquids' measured surface tensions), were 1.3 J/m² too high on average, and their differences hardly beat predicting none (1.15 against 1.26 J/m²). The work functions of 41 faces, nearly all of elements, were 0.31 eV off, and 0.11 eV too low on average. Works between other compounds, and the distance, are unchecked. About a fifth of the library was added after this comparison: most of its magnets, ordered alloys and semimetals, every crystal of over 24 atoms, and those with Pr, Nd or a noble gas.", "properties": {"work of separation": {"bar": "missed, with an error in a change of 1.18 J/m², against a bar of 0.45 and 1.44 for predicting no change", "least_change_taken_as_resolved": "1.45 J/m²"}, "contact potential": {"bar": "missed, with an error in a change of 0.41 eV, against a bar of 0.30 and 0.82 for predicting no change", "least_change_taken_as_resolved": "0.45 eV"}}}, "warnings": ["Nothing tests how far the two crystals would react in time, or whether this interface could be grown. Other faces, endings or oxygen contents can give very different values."], "substrate": {"formula": "Ti2AlN", "space_group": "P6_3/mmc", "lattice_lengths_A": [2.975, 2.975, 13.605], "face": "(0001)", "cells_in_the_ending": 1, "outer_planes_before_relaxing": "Ti, N at 1.2 Å, Ti at 2.3 Å", "on_the_relaxed_bare_face": "each element's outermost atom lies at a depth of 0.0 Å for Ti, 1.1 Å for N and 4.5 Å for Al", "bare_work_function_eV": 4.87}, "film": {"formula": "Cu", "space_group": "Fm-3m", "lattice_lengths_A": [3.569, 3.569, 3.569], "face": "(111)", "cells_in_the_ending": 1, "outer_planes_before_relaxing": "Cu, Cu at 2.1 Å", "note": "The lattice lengths are the unstrained crystal's, and the bare levels the strained film's.", "bare_work_function_eV": 4.82}, "fit": "4 cells of Cu(111) on 3 of Ti₂AlN(0001), with [1-10] along [1-100], in 23.0 Å² and 48 atoms; the film is strained by +2.1% and +2.1% in the plane and −1.4% along its normal", "values": {"work_of_separation_J_per_m2": 4.31, "shortest_distance_across_A": 2.46, "contact_potential_eV": -0.05}, "standard_errors": {}, "definitions": {"work_of_separation_J_per_m2": "The energy to part the interface into two relaxed slabs, with the film still strained.", "shortest_distance_across_A": "The shortest distance between an atom of the substrate and one of the film.", "contact_potential_eV": "The film's work function less the substrate's, on the bare faces that join."}, "search": ["the learned potential PET-MAD, with D3's dispersion, relaxed 32 placings of 2 pairs of endings, and has a work of separation of 4.86 J/m² for this one", "Ti₂AlN ends, before relaxing and in one cell of its face, in Ti, N at 1.2 Å, Ti at 2.3 Å"], "other_endings": ["in the same DFT with Ti₂AlN ending in Al, Ti at 2.2 Å, which ranks 0.99 J/m² behind: contact potential +0.78 eV and work of separation 3.34 J/m², with a bare work function of 4.04 eV for Ti₂AlN and Cu–Al nearest across (its joined cell's furthest atom, of Cu, moved 0.17 Å)"], "bonding": "shortest distance across 2.46 Å (Cu–Ti, the film's atom first); contacts within 1.17 times their covalent radii and 0.7 Å of both atoms' shortest: Cu–Ti 43.5 per nm² at 2.46–3.07 Å", "structure": {"cell_A": [[0.0, 5.153, 0.0], [-4.463, -2.577, 0.0], [0.0, 0.0, 38.4]], "symbols": "Al Ti N Ti Al Ti N Ti Al Ti N Ti Al Ti N Ti Al Ti N Ti Al Ti N Ti Cu Cu Cu Cu Cu Cu Cu Cu Cu Cu Cu Cu Cu Cu Cu Cu Cu Cu Cu Cu Cu Cu Cu Cu", "substrate_atoms": 24, "positions_from_the_learned_potential_A": [[-2.97, 1.71, 7.43], [-1.49, 0.86, 9.65], [-2.98, 0.0, 10.82], [-2.98, 1.72, 11.99], [-1.49, 0.86, 14.19], [-2.98, 1.71, 16.41], [-2.97, -0.01, 17.57], [-1.51, 0.89, 18.7], [-4.46, -0.86, 7.43], [-2.98, 3.43, 9.65], [-0.0, 0.0, 10.82], [-0.0, 1.72, 11.99], [-2.98, -1.72, 14.19], [-4.46, -0.87, 16.41], [-0.01, -0.0, 17.57], [-2.96, 3.39, 18.7], [-1.49, 4.29, 7.43], [-0.0, 3.43, 9.65], [-1.49, 2.58, 10.82], [-1.49, -0.86, 11.99], [-0.0, 3.44, 14.19], [-1.49, -0.86, 16.42], [-1.48, 2.58, 17.53], [-0.0, 3.43, 18.7], [-4.11, 0.15, 30.97], [-0.39, 4.01, 28.98], [-1.13, 2.73, 26.97], [-4.1, 0.13, 24.97], [-0.35, 3.97, 22.97], [-1.2, 2.7, 20.9], [-4.11, 2.72, 30.97], [-0.39, 1.43, 28.98], [-1.13, 0.15, 26.97], [-4.11, 2.72, 24.97], [-0.42, 1.43, 22.97], [-1.07, 0.0, 20.96], [-1.88, 1.44, 30.97], [-2.62, 2.72, 28.98], [-3.36, 1.44, 26.97], [-1.88, 1.45, 24.97], [-2.64, 2.77, 22.95], [-3.29, 1.5, 20.89], [-1.88, 4.01, 30.97], [-2.62, 0.15, 28.98], [-3.36, -1.14, 26.97], [-1.87, 4.02, 24.96], [-2.6, 0.17, 22.96], [-3.47, -0.97, 20.97]], "relaxed_positions_A": [[-2.97, 1.71, 7.43], [-1.49, 0.86, 9.65], [-2.98, 0.0, 10.82], [-2.98, 1.72, 11.99], [-1.49, 0.86, 14.19], [-2.98, 1.71, 16.42], [-2.97, -0.01, 17.6], [-1.52, 0.9, 18.74], [-4.46, -0.86, 7.43], [-2.98, 3.43, 9.65], [-0.0, 0.0, 10.82], [-0.0, 1.72, 11.99], [-2.98, -1.72, 14.19], [-4.45, -0.87, 16.43], [-0.0, 0.0, 17.6], [-2.95, 3.39, 18.74], [-1.49, 4.29, 7.43], [-0.0, 3.43, 9.65], [-1.49, 2.58, 10.82], [-1.49, -0.86, 11.99], [0.0, 3.44, 14.19], [-1.48, -0.85, 16.43], [-1.48, 2.58, 17.56], [0.0, 3.43, 18.73], [-4.12, 0.13, 31.06], [-0.41, 4.0, 29.06], [-1.14, 2.71, 27.05], [-4.11, 0.13, 25.04], [-0.36, 3.97, 23.01], [-1.19, 2.7, 20.92], [-4.12, 2.71, 31.06], [-0.41, 1.42, 29.06], [-1.14, 0.14, 27.05], [-4.11, 2.72, 25.03], [-0.43, 1.43, 23.01], [-1.09, 0.0, 21.0], [-1.89, 1.42, 31.06], [-2.64, 2.71, 29.06], [-3.37, 1.42, 27.05], [-1.89, 1.44, 25.04], [-2.64, 2.77, 22.99], [-3.28, 1.53, 20.9], [-1.89, 4.0, 31.06], [-2.64, 0.13, 29.06], [-3.37, -1.15, 27.05], [-1.88, 4.02, 25.03], [-2.61, 0.19, 23.01], [-3.48, -0.96, 21.0]], "largest_force_eV_per_A": 0.016}, "run_times": ["structure search with the learned potential PET-MAD and D3 (48 atoms): 77 s on 16 vCPUs (AMD EPYC).", "r²SCAN+rVV10 relaxation of a slab in our DFT code, 5 runs (24 to 48 atoms): 13 to 295 s each on 16 vCPUs (AMD EPYC, Intel Xeon).", "r²SCAN+rVV10 single point of a slab in our DFT code, 5 runs (24 to 48 atoms): 20 to 130 s each on 16 vCPUs (AMD EPYC)."]}